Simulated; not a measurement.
{"formula": "AgCuSc2O4", "space_group": "P-6m2", "property": "lattice thermal conductivity", "of": {"temperature_K": 600}, "method": {"name": "the phonons' Boltzmann equation with three-phonon, four-phonon and isotope scattering, and wave-like tunnelling between branches, on forces from r²SCAN", "program": "The DFT code, phono3py 4.13 and FourPhonon 1.3, with our own scripts for the force constants", "known_error": "In our test of r²SCAN near 300 K on 7 crystals with such strongly damped phonons, it was typically a factor of 1.4 from the measured value, and mostly too low."}, "notes": ["Ag and Cu are ordered here on sites with like surroundings, over which a real sample may mix them at random. The conductivity is the ordered model's. Scattering by disorder is left out, so the disordered alloy's may be several times lower, above all where it mixes unlike masses.", "The conductivity is a mean over directions, for the perfect lattice as it is at 0 K, whether or not that survives to this temperature.", "The force constants were fitted to the forces in 108 randomly displaced supercells, with Born charges found by perturbation theory with r²SCAN.", "The strongest bonds set the cubic forces' share, which says little of a loosely held atom.", "The carriers' medians are weighted by the heat that each mode carries, and that of the free path needn't be the product of the other two. These medians follow whichever modes still carry the heat, so more scattering can raise them.", "Branches are counted from the lowest at each wavevector.", "The phonons' mesh has 1,445 wavevectors, and a listed mode's share of the heat is that of all its equivalent wavevectors together. The modes nearest Γ also stand for the longer waves that the mesh misses, so their shares, and those of the lowest frequencies, depend on the mesh. The four-phonon rates are sampled at random, so the lifetime and share of a mode that is scattered mostly that way can be far off.", "Tunnelling between branches is in the conductivity, and is left out of the shares of the heat and of the medians.", "An element's sites are numbered in the order in which the structure lists them.", "Wavevectors q are in the reciprocal axes of the conventional cell.", "The remaining notes are on the crystal's structure and ground state.", "r²SCAN binds monovalent Cu in oxides too weakly against divalent Cu and the metal, by about 0.1 eV for each Cu atom in our test against measurement. So it makes Cu₂O unstable against CuO and Cu, though the real one is stable.", "r²SCAN puts Cu's and Ag's filled d levels too high, so such a compound's gap is typically 0.8 to 1.5 eV too narrow, and can close."], "caution": "Some of these results are doubtful; see the notes after them.", "values": {"conductivity_W_per_m_K": 8.7, "conductivity_by_axis_W_per_m_K": {"a": 7.8, "b": 7.8, "c": 10}, "isotopically_pure_conductivity_W_per_m_K": 8.7, "conductivity_in_100_nm_grains_W_per_m_K": 6.5, "conductivity_by_axis_within_one_100_nm_grain_W_per_m_K": {"a": 6.0, "b": 6.0, "c": 7.4}, "frequency_below_which_heat_is_carried_in_100_nm_grains_cm-1": {"50%": 134, "90%": 328}, "percent_of_heat_by_the_lowest_three_branches_in_100_nm_grains": 17, "lattice_thermal_diffusivity_mm2_per_s": 3.0, "isochoric_heat_capacity_MJ_per_m3_K": 2.93, "heat_carriers": {"median_free_path_nm": 18, "median_speed_km_per_s": 3.9, "median_lifetime_ps": 4.3, "percent_of_heat_capacity_that_carries_half_the_heat": 2.0}, "frequency_below_which_heat_is_carried_cm-1": {"50%": 104, "90%": 300}, "percent_of_heat_by_frequency_cm-1": {"0 to 50": 28, "50 to 100": 19, "100 to 150": 22, "150 to 200": 12, "200 to 250": 6, "250 to 300": 5, "300 to 350": 4, "350 to 400": 2, "over 400": 4}, "percent_of_heat_by_branch": {"1": 14, "2": 12, "3": 3, "4": 9, "5": 13, "6": 12, "7 to 24": 37}, "modes_that_carry_the_most_heat": [{"branch": 2, "at": "q = (1/17, 0, 1/5)", "equivalent_wavevectors": 12, "frequency_cm-1": 36, "speed_km_per_s": 3.5, "lifetime_ps": 43, "percent_of_heat": 3.3}, {"branch": 1, "at": "q = (1/17, 0, 1/5)", "equivalent_wavevectors": 12, "frequency_cm-1": 28, "speed_km_per_s": 3.3, "lifetime_ps": 47, "percent_of_heat": 3.2}, {"branch": 4, "at": "q = (1/17, 0, 1/5)", "equivalent_wavevectors": 12, "frequency_cm-1": 53, "speed_km_per_s": 6.1, "lifetime_ps": 13, "percent_of_heat": 3.0}, {"branch": 2, "at": "q = (1/17, 0, 0)", "equivalent_wavevectors": 6, "frequency_cm-1": 26, "speed_km_per_s": 3.4, "lifetime_ps": 57, "percent_of_heat": 2.5}, {"branch": 2, "at": "q = (1/17, 1/17, 1/5)", "equivalent_wavevectors": 12, "frequency_cm-1": 44, "speed_km_per_s": 4.4, "lifetime_ps": 26, "percent_of_heat": 2.5}, {"branch": 1, "at": "q = (2/17, 0, 1/5)", "equivalent_wavevectors": 12, "frequency_cm-1": 46, "speed_km_per_s": 4.3, "lifetime_ps": 25, "percent_of_heat": 2.2}, {"branch": 5, "at": "q = (0, 0, 1/5)", "equivalent_wavevectors": 2, "frequency_cm-1": 48, "speed_km_per_s": 8.4, "lifetime_ps": 27, "percent_of_heat": 2.0}, {"branch": 1, "at": "q = (1/17, 0, 0)", "equivalent_wavevectors": 6, "frequency_cm-1": 11, "speed_km_per_s": 2.0, "lifetime_ps": 120, "percent_of_heat": 1.9}], "heat_capacity_weighted_anharmonic_linewidth_percent_of_frequency": 5.8, "that_linewidth_without_four_phonon_scattering_percent": 2.3, "cubic_forces_at_classical_thermal_displacements_percent_of_harmonic": 25, "four_phonon_percent_of_heat_carrying_phonons_scattering": 21, "tunnelling_percent_of_conductivity": 5}, "structure": {"cell": {"a": 3.21, "c": 11.877}, "sites": [["Ag", "1a", 0, 0, 0], ["Cu", "1d", "1/3", "2/3", 0.5], ["Sc", "2i", "2/3", "1/3", 0.2608], ["O", "2g", 0, 0, 0.1748], ["O", "2h", "1/3", "2/3", 0.3467]], "relaxed_in": "r²SCAN", "starting_structure": "a calculated one from the Open Quantum Materials Database"}, "ground_state": {"method": "r²SCAN", "program": "dft", "energy_above_hull_meV_per_atom": 59, "magnetic_order": "none"}, "notes_on_the_results": {"notes": ["The conductivity would be 44% higher without four-phonon scattering, and 1% lower in the relaxation-time approximation. The rise without four-phonon scattering is more than those collisions' share suggests, partly since it rests on modes with little other scattering, which are sampled coarsely.", "Our own correction for the longest sound waves, which phono3py's mesh samples poorly, gives 7% of the conductivity.", "The grains' walls are taken to scatter every phonon. The conductivity in grains includes 0.40 W/(m K) of tunnelling, which was calculated again with the walls' scattering added to the modes' widths. The values by axis within one grain include tunnelling.", "Tunnelling isn't calculated again for the mean values without four-phonon scattering and with one isotope of each element, but is held at 0.39 W/(m K).", "By the fitted force constants, the lowest optical mode at Γ is 46 cm⁻¹, moving the atoms mostly perpendicular to c, with 60% of its kinetic energy on Sc and 40% on O (20% on O1 and 20% on O2); and the lowest mode of the waves that double the cell, at A, is 22 cm⁻¹, moving the atoms mostly perpendicular to c, with 40% of its kinetic energy on Sc, 31% on Cu and 28% on O (14% on O2 and 14% on O1). Under 40 cm⁻¹ the fit can be off by tens of cm⁻¹, and can hide a weak instability. A mode can be low because its atoms are heavy, so these shares needn't show which atom is held most loosely.", "At 600 K its phonons are strongly damped. Heat then also shifts their frequencies, which is left out, and can change the value by a third or more.", "A separate calculation of its harmonic spectrum, by frozen waves, found no imaginary mode at its own wavevectors."]}, "run_times": {"this_property": ["Drawing of randomly displaced supercells: 1 s on 4 vCPUs (AMD EPYC).", "r²SCAN single point, 112 runs: from 9 s (24 atoms, 8 k-points) to 29 s (40 atoms, 12 k-points) on 4 vCPUs (AMD EPYC), summing to 28 min.", "r²SCAN DFPT permittivity and Born charges with their ground state (8 atoms, 243 k-points, further k-points of its own for the field's response): 22 s on 16 vCPUs (Intel Xeon).", "phono3py and FourPhonon, phonon Boltzmann transport with three-phonon scattering and randomly sampled four-phonon processes, after a fit of force constants to given forces (8 atoms, 1,445 three-phonon q-points): 4.9 min on 16 vCPUs (AMD EPYC).", "Together these used 3.3 vCPU-hours."]}}